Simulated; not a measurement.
{"formula": "SrYCuTeSe2", "space_group": "Cmcm", "property": "band gap under pressure", "method": {"name": "r²SCAN+rVV10, from cells of slightly less and more volume with the shape and atoms relaxed, at 0 K", "program": "dft", "known_error": "In our tests of r²SCAN on nine mostly stiff crystals without moments, the gap's dE/d ln V was on average 1.0 eV from the measured one and its dE/dP 7 meV per GPa, though a soft crystal's error per GPa can be many times that."}, "notes": ["The slopes leave out spin–orbit coupling, which can change them.", "The remaining notes are on the crystal's structure and ground state.", "r²SCAN+rVV10 puts Cu's and Ag's filled d levels too high, so such a compound's gap is typically 0.6 to 1.1 eV too narrow, and can close."], "caution": "Some of these results are doubtful; see the notes after them.", "values": {"gap_slope_with_pressure_meV_per_GPa": -1.5, "gap_slope_with_log_volume_eV": 0.07, "least_direct_gap_slope_with_log_volume_eV": -0.32, "hydrostatic_bulk_modulus_GPa": 43.4}, "structure": {"cell": {"a": 4.127, "b": 13.916, "c": 11.101}, "sites": [["Sr", "4c", 0, 0.2251, 0.25], ["Y", "4a", 0, 0, 0], ["Cu", "4c", 0, 0.5261, 0.25], ["Te", "4c", 0, 0.9097, 0.25], ["Se", "8f", 0, 0.3689, 0.5724]], "relaxed_in": "r²SCAN+rVV10", "starting_structure": "a calculated one from the Open Quantum Materials Database"}, "ground_state": {"method": "r²SCAN+rVV10", "program": "dft", "energy_above_hull_meV_per_atom": 31, "band_gap_eV": 1.08, "band_gap_with_spin_orbit_eV": 0.99, "magnetic_order": "none"}, "notes_on_the_results": {"notes": ["With 2% less and more volume (steps of 0.02 in ln V), and the shape and atoms relaxed, the pressure changes by +0.91 and −0.83 GPa, which is a bulk modulus of 43.4 GPa. Each 1% of volume changes a by 0.21%, b by 0.45% and c by 0.34%.", "The r²SCAN+rVV10 gap changes by −3 meV when squeezed and by 0 meV when stretched, so dE/d ln V is 0.07 eV and dE/dP is −1.5 meV per GPa. The two sides differ, so that slope is rough.", "The least direct gap changes by +6 meV when squeezed and by −7 meV when stretched, so its dE/d ln V is −0.32 eV and its dE/dP is 7.3 meV per GPa.", "In this method a strain lowers the structure's energy, so it is mechanically unstable, and these results are for it with its symmetry kept.", "A slope of under 1 eV in the volume is within the method's error, so even its sign is unsure."]}, "run_times": {"this_property": ["r²SCAN+rVV10 relaxation in a fixed cell, 6 runs (12 atoms, 144 k-points): from 14 s (1 step) to 24 s (5 steps) on 16 vCPUs (AMD EPYC), summing to 1.9 min.", "r²SCAN+rVV10 single point with band energies, 2 runs (12 atoms, 40 k-points, bands at 31 k-points): 17 to 19 s each on 4 vCPUs (AMD EPYC).", "r²SCAN+rVV10 single point with band energies (12 atoms, 40 k-points, bands at 54 k-points): 11 s on 16 vCPUs (AMD EPYC).", "Together these used 36 vCPU-minutes."]}}